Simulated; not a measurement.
{"formula": "K2TiF6", "space_group": "P-3m1", "property": "band gap under pressure", "method": {"name": "r²SCAN, from cells of slightly less and more volume with the shape and atoms relaxed, at 0 K", "program": "dft", "known_error": "In our tests of r²SCAN on nine mostly stiff crystals without moments, the gap's dE/d ln V was on average 1.0 eV from the measured one and its dE/dP 7 meV per GPa, though a soft crystal's error per GPa can be many times that."}, "notes": ["The remaining notes are on the crystal's structure and ground state.", "The gap of a halide in r²SCAN is typically 25 to 35% too narrow, by our tests."], "caution": "Some of these results are doubtful; see the notes after them.", "structure": {"cell": {"a": 5.7, "c": 4.603}, "sites": [["K", "2d", "1/3", "2/3", 0.2998], ["Ti", "1a", 0, 0, 0], ["F", "6i", 0.1576, 0.8424, 0.7735]], "relaxed_in": "r²SCAN", "starting_structure": "a measured one from the Crystallography Open Database"}, "values": {"gap_slope_with_pressure_meV_per_GPa": 4.7, "gap_slope_with_log_volume_eV": -0.16, "least_direct_gap_slope_with_log_volume_eV": -0.06, "hydrostatic_bulk_modulus_GPa": 33.7}, "ground_state": {"method": "r²SCAN", "program": "dft", "energy_above_hull_meV_per_atom": 0, "band_gap_eV": 5.47, "magnetic_order": "none"}, "notes_on_the_results": {"notes": ["With 2% less and more volume (steps of 0.02 in ln V), and the shape and atoms relaxed, the pressure changes by +0.71 and −0.64 GPa, which is a bulk modulus of 33.7 GPa. Each 1% of volume changes a by 0.28% and c by 0.43%.", "The r²SCAN gap changes by +3 meV when squeezed and by −3 meV when stretched, so dE/d ln V is −0.16 eV and dE/dP is 4.7 meV per GPa.", "The least direct gap changes by +1 meV when squeezed and by −1 meV when stretched, so its dE/d ln V is −0.06 eV and its dE/dP is 1.7 meV per GPa.", "A slope of under 1 eV in the volume is within the method's error, so even its sign is unsure.", "The remaining notes are on the crystal's structure and ground state.", "Learned potentials relaxed some other structures of this formula and put them higher, and DFT didn't calculate them, so one may still be lower."]}, "run_times": {"this_property": ["r²SCAN relaxation in a fixed cell, 5 runs (9 atoms, 384 k-points): from 6 s (1 step) to 10 s (4 steps) on 16 vCPUs (AMD EPYC), summing to 38 s.", "r²SCAN single point with band energies, 3 runs (9 atoms, 80 k-points, bands at 59 k-points): 10 to 11 s each on 4 vCPUs (AMD EPYC), summing to 32 s.", "Together these used 12 vCPU-minutes."]}}